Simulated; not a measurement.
{"formula": "Zr4Nb2Ge3C3", "space_group": "C2/c", "property": "orbital make-up of the electronic states", "method": {"name": "r²SCAN, with Löwdin's projections of the states", "program": "our DFT code", "known_error": "In our tests on 61 crystals, our DFT code and VASP agreed within 0.05 eV on a centre and 1 point on a share nine times in ten, but another choice of orbitals often changes a share by 10 to 60% of itself, and typically moves a centre by 0.1 eV, or by 0.3 for an early metal's d and 0.7 for a metal's p."}, "notes": ["Our DFT code projects the states on free atoms' orbitals, made orthogonal by Löwdin's method, and our own script averages over energy, so counts and shares are approximate.", "A shell's centre is the mean energy of the middle 80% of its filled states, over all its element's atoms, and its marks are the means around their 10% and 90% points. Its count includes its share of the bonds, so a formally empty shell has one too.", "Energies are from the Fermi level, and states are counted down to −17 eV. A shell may have gaps between its marks, so its centre is a mean and needn't be a level. Weight in a distant band can pull a mark far out, and the centre too.", "Densities of states are of both spins, and are converged to about 5%, except beside narrow peaks and in dips. Those at the Fermi level are averaged over about 0.1 eV, so beside a steep edge they take in its tail.", "The rest of the states lies in shells that aren't named, such as most elements' outer s, or in no orbital, as between the atoms. Most metals' empty p shells aren't projected on, so their neighbours' counts and shares take in part of that weight."], "values": {"filled_shells": {"Zr 4d": {"electrons_per_atom": 3.0, "centre_eV": -3.07, "lower_mark_eV": null, "upper_mark_eV": -0.6}, "Nb 4d": {"electrons_per_atom": 4.1, "centre_eV": -3.23, "lower_mark_eV": null, "upper_mark_eV": -0.6}, "Ge 4s": {"electrons_per_atom": 1.4, "centre_eV": -8.86, "lower_mark_eV": -10.8, "upper_mark_eV": -5.2}, "Ge 4p": {"electrons_per_atom": 2.8, "centre_eV": -3.12, "lower_mark_eV": -6.6, "upper_mark_eV": -1.3}, "C 2p": {"electrons_per_atom": 3.2, "centre_eV": -3.88, "lower_mark_eV": -5.2, "upper_mark_eV": -2.6}}, "states_at_the_fermi_level_per_eV_per_atom": 0.39, "mean_states_per_eV_per_atom_in_ranges_from_the_fermi_level": {"−1.5 to 0 eV": 0.33, "−0.3 to 0 eV": 0.39, "0 to 0.3 eV": 0.41, "0 to 1.5 eV": 0.47}, "shares_at_the_fermi_level_percent": {"Zr 4d": 44, "Nb 4d": 28, "Ge 4p": 18, "C 2p": 5, "Ge 4s": 2, "the rest": 4}, "states_at_the_fermi_level_per_eV_per_atom_of_its_element": {"Zr 4d": 0.52, "Nb 4d": 0.66, "Ge 4s": 0.028, "Ge 4p": 0.28, "C 2p": 0.077}}, "structure": {"cell": {"a": 9.835, "b": 5.678, "c": 13.896, "beta": 103.74}, "sites": [["Zr", "8f", 0.1161, 0.0802, 0.0973], ["Zr", "8f", 0.2156, 0.0848, 0.4027], ["Nb", "8f", 0.0568, 0.4149, 0.9156], ["Ge", "4e", 0, 0.8764, 0.25], ["Ge", "8f", 0.1459, 0.4392, 0.2492], ["C", "4c", 0.25, 0.25, 0], ["C", "8f", 0.0825, 0.2523, 0.5001]], "relaxed_in": "r²SCAN", "starting_structure": "a calculated one from the Open Quantum Materials Database"}, "ground_state": {"method": "r²SCAN", "program": "our DFT code", "energy_above_hull_meV_per_atom": 36, "magnetic_order": "none"}, "notes_on_the_results": {"notes": ["Part of Zr 4d lies far down, among the s bands, which pull its lower mark down to −8.2 eV, so that isn't given as a value.", "Part of Nb 4d lies far down, among the s bands, which pull its lower mark down to −8.0 eV, so that isn't given as a value.", "Within 1.5 eV of the Fermi level the density of states, per eV and atom and averaged over about 0.1 eV, is highest (0.54) at +0.50 eV. Within 1.5 eV of the Fermi level it is lowest (0.27) at −0.70 eV."]}, "run_times": {"this_property": ["Our DFT code, r²SCAN single point with density of states (24 atoms, 7×7×7 k-mesh, 14×14×14 k-mesh for the density of states): 5.0 min on 16 vCPUs (Intel Xeon)."]}}